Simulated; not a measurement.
{"formula": "C34H22N6O14Zn4", "space_group": "P-1", "property": "relaxed structure and formation energy", "method": {"name": "r²SCAN+rVV10", "program": "dft", "known_error": "On molecular and organic crystals with hydrogen in our tests, none with a Hubbard U, it put 14 formation energies 0.1 eV per atom below their measured enthalpies, and made volumes 5% too small, on average. Its competing phases and elements may have used any of our builds. Put on one zero, their energies agreed within 0.13 meV per atom in nine of ten, but about one magnetic run in fifty ended in another state."}, "notes": ["The hull is built from a list of measured and predicted phases of these elements, in the same method. Most of those were relaxed by a learned potential and then loosely by DFT, which in a few left the potential's cell as it was.", "The formation energy leaves out zero-point energy, which matters with so much hydrogen.", "An organic compound can lie far above the hull and still keep, since its bonds change only over high barriers.", "The groups are judged by their atoms' distances, and leave out bonds to metals.", "A label such as Zn1 counts that element's sites, in the structure's order.", "The formation energy is relative to hcp Zn, graphite, O₂ molecules, N₂ molecules and H₂ molecules.", "Our list of phases has no other structure of this formula, so none was compared.", "The gap in r²SCAN+rVV10 is typically 20 to 30% too narrow, by our tests."], "values": {"formation_energy_eV_per_atom": -0.408, "energy_above_hull_meV_per_atom": 201, "cohesive_energy_eV_per_atom": 5.27, "band_gap_eV": 3.09, "gap_is_direct": false, "least_direct_gap_eV": 3.11, "density_g_per_cm3": 2.13, "volume_Å3_per_atom": 9.75, "magnetic_order": "none", "covalent_groups_of_non_metals_per_formula_unit": {"C10H8N6": 1, "C8H4O4": 3, "OH": 2}, "dimensions_of_bonding": 3, "is_polar": false, "nearest_neighbours_Å": {"O–H": 0.98, "C–H": 1.08, "C–O": 1.24, "C–N": 1.31, "C–C": 1.38, "Zn–O": 1.97}, "neighbours": {"Zn1 and Zn2": "4 O at 1.97 to 2.17 Å and 1 N at 2.03 to 2.17 Å", "C1": "2 C at 1.38 and 1.39 Å and 1 N at 1.43 Å", "C2 and C3": "1 H at 1.08 Å and 2 N at 1.31 to 1.36 Å (N–C–N 109 to 110°)", "C4, C5, C8, C10, C11, C14, C15 and C17": "1 H at 1.08 to 1.09 Å and 2 C at 1.38 to 1.40 Å (C–C–C 119 to 121°)", "C6, C7 and C13": "2 O at 1.24 to 1.28 Å (125 to 126° apart) and 1 C at 1.49 to 1.51 Å", "C9, C12 and C16": "3 C at 1.39 to 1.51 Å", "O1, O3, O4, O5 and O6": "1 C at 1.26 to 1.28 Å and 1 Zn at 1.97 to 2.07 Å (C–O–Zn 118 to 137°)", "O2": "1 H at 0.98 Å and 3 Zn (1 at 1.97, 1 at 2.04 and 1 at 2.17 Å)", "O7": "1 C at 1.24 Å", "N1 and N3": "1 C at 1.31 Å, 1 N at 1.36 Å (C–N–N 107 to 108°) and 1 Zn at 2.03 to 2.17 Å", "N2": "3 C (2 at 1.36 and 1 at 1.43 Å)", "H1, H2, H3, H4, H6, H7, H8, H9, H10 and H11": "1 C at 1.08 to 1.09 Å", "H5": "1 O at 0.98 Å, facing 1 O at 1.78 Å (O–H···O 167°)"}, "shortest_distances_of_other_pairs_Å": {"Zn–Zn": 3.07}, "lowest_mixture_of_other_formulas": [{"formula": "C", "share_of_atoms": 0.375}, {"formula": "NH4CH2O2N", "space_group": "Ibam", "share_of_atoms": 0.275, "formation_energy_eV_per_atom": -0.731, "structure_is_from": "the Materials Project"}, {"formula": "(NH4)2CO3·H2O", "space_group": "Pnma", "share_of_atoms": 0.212, "formation_energy_eV_per_atom": -0.855, "structure_is_from": "OQMD"}, {"formula": "ZnO", "space_group": "P6_3mc", "share_of_atoms": 0.075, "formation_energy_eV_per_atom": -1.665, "structure_is_from": "the Materials Project"}, {"formula": "ZnCO3", "space_group": "R-3c", "share_of_atoms": 0.062, "formation_energy_eV_per_atom": -1.623, "structure_is_from": "the Materials Project"}], "energy_above_that_mixture_meV_per_atom": 201}, "structure": {"cell": {"a": 9.001, "b": 8.951, "c": 11.217, "alpha": 102.58, "beta": 112.89, "gamma": 99.58}, "sites": [["Zn", "2i", 0.0169, 0.3292, 0.0069], ["Zn", "2i", 0.156, 0.4304, 0.8177], ["C", "2i", 0.0217, 0.923, 0.5947], ["C", "2i", 0.0176, 0.1617, 0.2178], ["C", "2i", 0.1208, 0.7159, 0.693], ["C", "2i", 0.1395, 0.0993, 0.5032], ["C", "2i", 0.1619, 0.0208, 0.5997], ["C", "2i", 0.1795, 0.7988, 0.2842], ["C", "2i", 0.2667, 0.1911, 0.9653], ["C", "2i", 0.3335, 0.4667, 0.4769], ["C", "2i", 0.3456, 0.9018, 0.3957], ["C", "2i", 0.3756, 0.4873, 0.3738], ["C", "2i", 0.3792, 0.9755, 0.0471], ["C", "2i", 0.3887, 0.0935, 0.9849], ["C", "2i", 0.414, 0.4548, 0.7174], ["C", "2i", 0.4185, 0.8656, 0.5164], ["C", "2i", 0.4285, 0.0375, 0.3802], ["C", "2i", 0.4575, 0.4789, 0.6044], ["C", "2i", 0.4896, 0.8821, 0.0624], ["O", "2i", 0.0939, 0.6914, 0.3065], ["O", "2i", 0.1518, 0.5218, 0.9995], ["O", "2i", 0.1364, 0.8288, 0.1719], ["O", "2i", 0.1947, 0.2039, 0.0424], ["O", "2i", 0.2419, 0.2499, 0.8692], ["O", "2i", 0.2612, 0.4475, 0.6938], ["O", "2i", 0.4773, 0.5565, 0.1781], ["N", "2i", 0.0199, 0.7274, 0.8389], ["N", "2i", 0.0445, 0.8349, 0.6895], ["N", "2i", 0.1064, 0.6502, 0.7826], ["H", "2i", 0.0831, 0.0779, 0.1934], ["H", "2i", 0.1791, 0.6793, 0.6284], ["H", "2i", 0.204, 0.4444, 0.4607], ["H", "2i", 0.2455, 0.1787, 0.5051], ["H", "2i", 0.2669, 0.5489, 0.0712], ["H", "2i", 0.2855, 0.0382, 0.6794], ["H", "2i", 0.2799, 0.4799, 0.2758], ["H", "2i", 0.2829, 0.9556, 0.0813], ["H", "2i", 0.3542, 0.7604, 0.5279], ["H", "2i", 0.3726, 0.0676, 0.2873], ["H", "2i", 0.4824, 0.7884, 0.109]], "relaxed_in": "r²SCAN+rVV10", "before_relaxation": {"source": "a measured one from the Crystallography Open Database", "space_group": "P-1", "cell": {"a": 8.893, "b": 9.167, "c": 11.326, "alpha": 101.69, "beta": 112.91, "gamma": 99.21}, "sites": [["Zn", "2i", 0.0128, 0.3299, 0.005], ["Zn", "2i", 0.1518, 0.4272, 0.8123], ["C", "2i", 0.0182, 0.9218, 0.5923], ["C", "2i", 0.0189, 0.1634, 0.2192], ["C", "2i", 0.1104, 0.7108, 0.6878], ["C", "2i", 0.1405, 0.1003, 0.5088], ["C", "2i", 0.16, 0.0208, 0.6027], ["C", "2i", 0.1851, 0.7946, 0.2848], ["C", "2i", 0.2643, 0.191, 0.9614], ["C", "2i", 0.3333, 0.4706, 0.4776], ["C", "2i", 0.3492, 0.9008, 0.3967], ["C", "2i", 0.3757, 0.4898, 0.3755], ["C", "2i", 0.3767, 0.9769, 0.0443], ["C", "2i", 0.388, 0.0926, 0.9839], ["C", "2i", 0.4117, 0.4578, 0.7151], ["C", "2i", 0.4224, 0.8688, 0.5187], ["C", "2i", 0.4283, 0.0331, 0.3789], ["C", "2i", 0.4564, 0.4793, 0.6035], ["C", "2i", 0.4868, 0.8835, 0.0611], ["O", "2i", 0.0971, 0.6956, 0.3103], ["O", "2i", 0.1485, 0.5152, 0.9918], ["O", "2i", 0.1485, 0.8169, 0.1712], ["O", "2i", 0.1879, 0.2004, 0.0352], ["O", "2i", 0.2433, 0.2513, 0.8684], ["O", "2i", 0.2574, 0.4474, 0.6898], ["O", "2i", 0.4779, 0.5511, 0.1798], ["N", "2i", 0.0166, 0.7263, 0.8366], ["N", "2i", 0.0395, 0.8316, 0.6861], ["N", "2i", 0.099, 0.6463, 0.7771], ["H", "2i", 0.0752, 0.0929, 0.1972], ["H", "2i", 0.1605, 0.6786, 0.6323], ["H", "2i", 0.2203, 0.4514, 0.462], ["H", "2i", 0.2338, 0.1684, 0.5137], ["H", "2i", 0.253, 0.522, 0.05], ["H", "2i", 0.2661, 0.0335, 0.6712], ["H", "2i", 0.2912, 0.4819, 0.2921], ["H", "2i", 0.2934, 0.9616, 0.0743], ["H", "2i", 0.3703, 0.7808, 0.5313], ["H", "2i", 0.3806, 0.0555, 0.2979], ["H", "2i", 0.4776, 0.806, 0.1017]]}}, "measured": ["Measured at an unlisted temperature: a = 8.893 Å, b = 9.167 Å, c = 11.326 Å, α = 101.69°, β = 112.91° and γ = 99.21° (Wang et al., CrystEngComm, 2012; COD 7208229). The relaxed volume is 2.9% smaller. In the measured cell, the relaxed fractional coordinates put every atom but H within 0.17 Å of its measured place, and every H within 0.28 Å. A measured place of H is often rough, above all where it was found with X-rays, which hardly see H and put it too near the atom that it is bonded to."], "notes_on_the_results": {"notes": ["DFT reaches this structure both by itself and after a learned potential has taken the relaxation's first steps. No distortion of lower symmetry was looked for, except any that an order of spins or orbitals brings, so the crystal may be unstable against one.", "Through its 4 O and 1 N, Zn1 shares an edge with 1 Zn, and corners with 2 Zn (Zn–O–Zn 100 to 114°). Through its 4 O and 1 N, Zn2 shares corners with 2 Zn (Zn–O–Zn 100 to 114°). That count leaves out C.", "No moments survive from a start with parallel spins.", "The band gap is indirect, from Γ to the zone-boundary point k = (0, 0.5, −0.5). The least direct gap lies at Γ. Here k is in the reciprocal axes of the conventional cell."]}, "run_times": {"relaxation_and_ground_state": ["The learned potential PET-MAD, first guess at the structure, which DFT may not use (80 atoms): 46 s on 4 vCPUs (AMD EPYC).", "r²SCAN+rVV10 single point, 3 runs (80 atoms): from 23 s (12 k-points, spin-polarised) to 35 s (60 k-points) on 16 vCPUs (AMD EPYC), summing to 81 s.", "r²SCAN+rVV10 relaxation, 2 runs (80 atoms, 12 k-points): 36 s (10 steps) and 65 s (12 steps) on 16 vCPUs (AMD EPYC).", "r²SCAN+rVV10 single point with band energies, 2 runs (80 atoms, 12 k-points): 26 s (bands at 29 k-points) and 37 s (bands at 67 k-points) on 16 vCPUs (AMD EPYC).", "Together these used 68 vCPU-minutes."]}}